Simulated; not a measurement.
{"formula": "Ir5PdAl6", "space_group": "Cmmm", "property": "electric field gradients and quadrupole couplings", "method": {"name": "r²SCAN", "program": "our DFT code", "known_error": "These runs use's own PAW data, which differ from the ground state's."}, "notes": ["The gradients are for atoms at rest. Vzz is the tensor's principal value of largest size. A coupling is the size of eQVzz/h, for the isotope's tabulated quadrupole moment Q (Stone, IAEA, INDC(NDS)-0833, 2021). A site's number counts its element's sites in the structure's order.", "Spin–orbit coupling is left out, which can move the gradients at and beside Ir. In our tests it moved some heavy elements' by next to nothing, and Bi's in Bi₂Se₃ by over half."], "caution": "Some of these results are doubtful; see the notes after them.", "values": {"sites": {"Ir1": {"Vzz_1e21_V_per_m2": -0.95, "asymmetry": 0.02, "Vzz_axis": "along c", "isotope": "191Ir", "quadrupole_coupling_size_MHz": 18.8, "highest_NQR_line_MHz": 9.39}, "Ir2": {"Vzz_1e21_V_per_m2": -3.89, "asymmetry": 0.02, "Vzz_axis": "along c", "isotope": "191Ir", "quadrupole_coupling_size_MHz": 76.8, "highest_NQR_line_MHz": 38.4}, "Ir3": {"Vzz_1e21_V_per_m2": -1.88, "asymmetry": 0.51, "Vzz_axis": "along c", "isotope": "191Ir", "quadrupole_coupling_size_MHz": 37.1, "highest_NQR_line_MHz": 19.4}, "Pd": {"Vzz_1e21_V_per_m2": 1.53, "asymmetry": 0.16, "isotope": "105Pd", "quadrupole_coupling_size_MHz": 24.4, "highest_NQR_line_MHz": 7.29}, "Al1": {"Vzz_1e21_V_per_m2": -0.77, "asymmetry": 0.73, "isotope": "27Al", "quadrupole_coupling_size_MHz": 2.72, "highest_NQR_line_MHz": 0.753}, "Al2": {"Vzz_1e21_V_per_m2": 0.56, "asymmetry": 0.21, "isotope": "27Al", "quadrupole_coupling_size_MHz": 1.97, "highest_NQR_line_MHz": 0.585}}}, "structure": {"cell": {"a": 4.272, "b": 12.819, "c": 5.94}, "sites": [["Ir", "2a", 0, 0, 0], ["Ir", "4i", 0, 0.3338, 0], ["Ir", "4j", 0, 0.3335, 0.5], ["Pd", "2d", 0, 0, 0.5], ["Al", "4l", 0, 0.5, 0.2512], ["Al", "8n", 0, 0.1675, 0.2513]], "relaxed_in": "r²SCAN", "starting_structure": "a calculated one from the Alexandria database"}, "ground_state": {"method": "r²SCAN", "program": "our DFT code", "energy_above_hull_meV_per_atom": 32, "magnetic_order": "none"}, "notes_on_the_results": {"notes": ["At Ir1, a coarser mesh of k-points changes the gradient by 9%.", "By Löwdin's projections in our DFT code, Ir1's d orbitals hold 8.24 electrons, and dxy + dx²−y² − (dxz + dyz)/2 − dz² is −0.09, with z along the axis of Vzz; Ir2's d orbitals hold 8.18 electrons, and dxy + dx²−y² − (dxz + dyz)/2 − dz² is +0.03, with z along the axis of Vzz; Ir3's d orbitals hold 8.24 electrons, and dxy + dx²−y² − (dxz + dyz)/2 − dz² is +0.06, with z along the axis of Vzz. These counts move charge from anions to cations, so they compare only between sites with like neighbours, and to about 0.03 electron. A positive imbalance makes Vzz more positive, but uneven p orbitals, which aren't counted, often outweigh it.", "The gradient at Pd is what is left of large parts that cancel. In our repeats of gradients over 0.3 × 10²¹ V/m² that passed our other checks, our DFT code's and VASP's sizes differed by over a quarter at 3 of 36 sites of Pd.", "The gradient at Ir1, Ir2 and Ir3 is less sure than the known error says.", "At Pd, Al1 and Al2, a coarser mesh of k-points may change the gradient by up to a quarter, or by 0.04 × 10²¹ V/m² where it is small."]}, "run_times": {"this_property": ["Our DFT code, r²SCAN single point with electric field gradients (12 atoms, 1,152 k-points): 34 s on 4 vCPUs (Intel Xeon).", "Our DFT code, r²SCAN single point with electric field gradients on a coarser k-mesh as a check (12 atoms, 540 k-points): 54 s on 4 vCPUs (Intel Xeon).", "Our DFT code, r²SCAN single point (12 atoms, 540 k-points): 31 s on 4 vCPUs (AMD EPYC).", "Together these used 7.9 vCPU-minutes."]}}